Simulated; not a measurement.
{"formula": "Co4In", "space_group": "I4/m", "property": "optical response and colour of a metal", "method": {"name": "r²SCAN", "program": "dft", "known_error": "In our tests on 21 metals, its reflectance near 633 nm missed the measured one by 4 percentage points in the median, but by 19 to 28 in copper, TiN and AuAl₂, and in an earlier test by 38 in VN."}, "notes": ["The spectrum is that of independent particles, without local fields or spin–orbit coupling. The free electrons' damping isn't calculated, but taken as 0.1 eV. The transitions between bands are smeared by 0.1 eV, and their lifetimes, which would smooth peaks and dips, are left out.", "A reflectance is a flat surface's at normal incidence, and the colour is that of its mirror reflection in daylight. They and ε are means over polarisations. The film is free-standing and has that mean ε, and the sunlight is AM1.5G. The sphere is far smaller than the wavelength, and a value for a range is a mean over photon energy.", "These are the figures of the magnetic order that is given, and can change much with that order. The plasma energy and colour can be far off if the moments are false.", "The lowest plasmon is taken as the first energy at which ε₁ rises through zero with an ε₂ under 2, or under 5 if that zero is sharp. The strongest peak of energy loss can lie far higher. Over 8 eV ε₁ often grazes zero, so the plasmon can be many eV wide, and another zero could have counted. Its energy hasn't been tested against measurement.", "The remaining notes are on the crystal's structure and ground state.", "r²SCAN puts the magnetic metals Cr, Fe and Co too low in energy beside many of their compounds, so one that has been made can seem unstable, most of all where that element is among its competing phases.", "r²SCAN can give a metal moments that are too large, or that the real one lacks, and can choose the wrong order."], "structure": {"cell": {"a": 5.865, "c": 3.699}, "sites": [["Co", "8h", 0.1874, 0.4105, 0], ["In", "2a", 0, 0, 0]], "relaxed_in": "r²SCAN", "starting_structure": "a calculated one from the Alexandria database"}, "values": {"unscreened_plasma_energy_of_free_electrons_eV": 6.54, "least_unscreened_plasma_energy_over_polarisations_eV": 6.45, "polarisation_of_plasmon_and_onset": "none, as they are those of the mean ε", "lowest_plasmon_eV": 13.52, "interband_onset_eV": null, "reflectance_percent": {"450 nm": 53, "550 nm": 59, "633 nm": 60, "650 nm": 61}, "permittivity_at_633_nm": {"ε1": -6.7, "ε2": 17}, "interband_ε2": {"0.5 eV": 35, "0.75 eV": 30, "1 eV": 26, "1.25 eV": 24, "1.5 eV": 20, "2 eV": 17, "3 eV": 10, "5 eV": 6.2}, "plasmonic_quality_−ε1/ε2_at_633_nm": 0.39, "colour_CIELAB": {"L*": 82, "a*": -1, "b*": 6, "C*": 6}, "sunlight_absorbed_by_an_opaque_piece_percent": 33, "daylight_through_a_10_nm_film_percent": 27, "width_of_hyperbolic_range_eV": 0.0, "absorption_of_a_small_sphere_in_water_um2_per_um3": {"400 to 700 nm": 20, "700 to 1350 nm": 4.9}, "mean_interband_ε2_from_800_to_2500_nm": 27}, "ground_state": {"method": "r²SCAN", "program": "dft", "energy_above_hull_meV_per_atom": 179, "magnetic_order": "ferromagnetic"}, "notes_on_the_results": {"notes": ["The free electrons' plasma energy is 6.54 eV (6.5 across c and 6.7 along c). The mean ε₁ first rises through zero at 5.10 eV, but with an ε₂ of 6.2 that is too damped to count as a plasmon. The lowest zero that is sharp, or has little loss, is the plasmon at 13.52 eV.", "The mean ε₂ of the transitions between bands is already over 1 at 0.3 eV, the lowest energy that is looked at, so no onset is given. A clear window, in which it stays under 1 just above the plasmon, is looked for only where the plasmon lies under 5 eV.", "At 633 nm, depending on the polarisation, it reflects 59% across c and 62% along c, a contrast of 2 points by the unrounded values.", "The absorption of a small sphere of it in water has no strong, clear peak between 0.5 and 5 eV, but rises to 67 μm² per μm³ by 5 eV. The sphere's plasmon needs ε₁ near −3.5 and a small ε₂."]}, "run_times": {"this_property": ["r²SCAN single point with independent-particle optics (5 atoms, 1,296 k-points, 324-point k-mesh for the optics, 87 bands, k·p interpolation between the k-points, spin-polarised): 2.5 min on 4 vCPUs (Intel Xeon)."]}}